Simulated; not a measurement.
{"formula": "Ti2Pd", "space_group": "Cmcm", "property": "plasma frequency and Fermi velocity", "method": {"name": "r²SCAN", "program": "The DFT code and BoltzTraP2 26.3.1", "known_error": "In our tests on 28 metals, its plasma frequencies missed the measured ones by 13% in the median and were mostly too high, most of all in the magnets Fe and FeSn, at 1.7 and 2.6 times the measured."}, "notes": ["BoltzTraP2 interpolated the bands from 504 irreducible k-points. The sums over the Fermi surface are at 300 K, without spin–orbit coupling. The plasma frequency is Drude's, unscreened. All electrons are taken to have one mean free path λ, which isn't calculated. Correlations that make electrons heavier are left out.", "These are the figures of the magnetic order that is given, and can change much with that order.", "The remaining notes are on the crystal's structure and ground state.", "r²SCAN can give a metal moments that are too large, or that the real one lacks, and can choose the wrong order."], "structure": {"cell": {"a": 2.84, "b": 14.902, "c": 4.568}, "sites": [["Ti", "4c", 0, 0.1052, 0.25], ["Ti", "4c", 0, 0.7805, 0.25], ["Pd", "4c", 0, 0.4435, 0.25]], "relaxed_in": "r²SCAN", "starting_structure": "a calculated one from the Open Quantum Materials Database"}, "values": {"plasma_frequency_eV": 2.26, "rms_fermi_velocity_1e5_m_per_s": 1.99, "resistivity_times_mean_free_path_1e-16_ohm_m2": 21.4, "lowest_plasma_frequency_eV": 1.69, "highest_plasma_frequency_eV": 2.52, "resistivity_times_mean_free_path_along_best_axis_1e-16_ohm_m2": 17.2, "resistivity_times_mean_free_path_along_worst_axis_1e-16_ohm_m2": 36.1}, "ground_state": {"method": "r²SCAN", "program": "dft", "energy_above_hull_meV_per_atom": 97, "magnetic_order": "antiferromagnetic"}, "notes_on_the_results": {"notes": ["The plasma frequency is 2.52 eV along c, 2.47 along a and 1.69 along b, with a root mean square of 2.26. On their own k-mesh, these sums have 0.80 states per eV and atom at the Fermi level.", "The resistivity times λ is 17.2 × 10⁻¹⁶ Ω m² along c, 18.3 along a and 36.1 along b, with a harmonic mean of 21.4.", "The remaining notes are on the crystal's structure and ground state.", "The crystal lies 97 meV per atom above another structure of this formula, a measured one (COD 1522585) in space group I4/mmm."]}, "run_times": {"this_property": ["r²SCAN single point with band energies, 6 runs (12 atoms, 486 k-points, spin-polarised): from 17 s (bands at 90 k-points) to 89 s (bands at 320 k-points) on 16 vCPUs, summing to 4.6 min.", "BoltzTraP2, band interpolation and Boltzmann transport, 3 runs (12 atoms, 28 bands): from 7 s (90 irreducible k-points) to 11 s (504 irreducible k-points) on 4 vCPUs (AMD EPYC), summing to 26 s.", "Together these used 75 vCPU-minutes."]}}